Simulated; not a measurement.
{"formula": "YPd4CuGa2", "space_group": "R-3m", "property": "orbital make-up of the electronic states", "method": {"name": "r²SCAN, with Löwdin's projections of the states", "program": "our DFT code", "known_error": "In our tests on 61 crystals, our DFT code and VASP agreed within 0.05 eV on a centre and 1 point on a share nine times in ten, but another choice of orbitals often changes a share by 10 to 60% of itself, and typically moves a centre by 0.1 eV, or by 0.3 for an early metal's d and 0.7 for a metal's p."}, "notes": ["Our DFT code projects the states on free atoms' orbitals, made orthogonal by Löwdin's method, and our own script averages over energy, so counts and shares are approximate.", "A shell's centre is the mean energy of the middle 80% of its filled states, over all its element's atoms, and its marks are the means around their 10% and 90% points. Its count includes its share of the bonds, so a formally empty shell has one too.", "Energies are from the Fermi level, and states are counted down to −12 eV, or −17 for Y 4d, Ga 4s and Ga 4p. A shell may have gaps between its marks, so its centre is a mean and needn't be a level. Weight in a distant band can pull a mark far out, and the centre too.", "Densities of states are of both spins, and are converged to about 5%, except beside narrow peaks and in dips. Those at the Fermi level are averaged over about 0.1 eV, so beside a steep edge they take in its tail.", "The rest of the states lies in shells that aren't named, such as most elements' outer s, or in no orbital, as between the atoms. Most metals' empty p shells aren't projected on, so their neighbours' counts and shares take in part of that weight.", "The d shell of Y is wide enough to take in part of the neighbours' states, so its weight in the filled states and at the Fermi level can be too high."], "values": {"filled_shells": {"Y 4d": {"electrons_per_atom": 1.8, "centre_eV": -2.67, "lower_mark_eV": -6.1, "upper_mark_eV": -0.3}, "Pd 4d": {"electrons_per_atom": 9.3, "centre_eV": -3.45, "lower_mark_eV": -5.0, "upper_mark_eV": -1.8}, "Cu 3d": {"electrons_per_atom": 9.7, "centre_eV": -2.64, "lower_mark_eV": -4.4, "upper_mark_eV": -1.6}, "Ga 4s": {"electrons_per_atom": 1.2, "centre_eV": -7.04, "lower_mark_eV": -8.6, "upper_mark_eV": -1.9}, "Ga 4p": {"electrons_per_atom": 2.3, "centre_eV": -3.41, "lower_mark_eV": -5.8, "upper_mark_eV": -0.4}}, "states_at_the_fermi_level_per_eV_per_atom": 0.45, "mean_states_per_eV_per_atom_in_ranges_from_the_fermi_level": {"−1.5 to 0 eV": 0.41, "−0.3 to 0 eV": 0.45, "0 to 0.3 eV": 0.46, "0 to 1.5 eV": 0.42}, "shares_at_the_fermi_level_percent": {"Ga 4p": 28, "Pd 4d": 27, "Y 4d": 17, "Cu 3d": 5, "Ga 4s": 4, "the rest": 18}, "states_at_the_fermi_level_per_eV_per_atom_of_its_element": {"Y 4d": 0.62, "Pd 4d": 0.24, "Cu 3d": 0.19, "Ga 4s": 0.07, "Ga 4p": 0.51}}, "structure": {"cell": {"a": 4.302, "c": 24.279}, "sites": [["Y", "3a", 0, 0, 0], ["Pd", "6c", 0, 0, 0.1291], ["Pd", "6c", 0, 0, 0.3983], ["Cu", "3b", 0, 0, 0.5], ["Ga", "6c", 0, 0, 0.24]], "relaxed_in": "r²SCAN", "starting_structure": "a calculated one from the Alexandria database"}, "ground_state": {"method": "r²SCAN", "program": "our DFT code", "energy_above_hull_meV_per_atom": 82, "magnetic_order": "none"}, "notes_on_the_results": {"notes": ["Within 1.5 eV of the Fermi level the density of states, per eV and atom and averaged over about 0.1 eV, is highest (0.69) at the lower end of that range. Within 1.5 eV of the Fermi level it is lowest (0.35) at −1.10 eV."]}, "run_times": {"this_property": ["Our DFT code, r²SCAN single point with density of states (8 atoms, 10×10×10 k-mesh, 18×18×18 k-mesh for the density of states): 33 s on 16 vCPUs (AMD EPYC)."]}}